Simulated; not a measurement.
{"formula": "RbZnNpTe3", "space_group": "Cmcm", "property": "band gap", "method": {"name": "HSE06, without phonons or spin–orbit coupling", "program": "dft", "known_error": "We have no test on such magnets, and in our tests on four magnetic dioxides of actinides HSE06 missed the measured gap by 0.3 eV on average."}, "notes": ["The least direct gap is taken within one spin.", "Spin–orbit coupling, which is left out, splits the 5f bands of neptunium, and may change this gap markedly.", "Coordinates of k are in the reciprocal axes of the conventional cell.", "The remaining notes are on the crystal's structure and ground state.", "A partly filled 5f shell has several states in r²SCAN, and a calculation can end in one that is up to 0.1 eV per atom above the lowest, with another gap and another ranking of the magnetic orders.", "The ground state's moments on neptunium are the spins alone, without the orbital moments that spin–orbit coupling brings. The real moments on neptunium, and their order, may be quite different, or they may vanish.", "r²SCAN+rVV10 can choose the wrong magnetic order, or give one to a crystal that really has none."], "caution": "The crystal's structure or ground state is in some doubt; see the notes after the results.", "structure": {"cell": {"a": 4.466, "b": 15.872, "c": 11.874}, "sites": [["Rb", "4c", 0, 0.2539, 0.25], ["Zn", "4c", 0, 0.5397, 0.25], ["Np", "4a", 0, 0, 0], ["Te", "4c", 0, 0.9357, 0.25], ["Te", "8f", 0, 0.3687, 0.5649]], "relaxed_in": "r²SCAN+rVV10", "starting_structure": "a calculated one from the Alexandria database"}, "values": {"band_gap_eV": 1.46, "gap_type": "indirect", "valence_top_at": "Γ", "conduction_bottom_at": "zone-boundary point k = (0, 1, 0)", "least_direct_gap_eV": 1.52, "least_direct_gap_at": "Γ", "band_gap_with_spin_orbit_eV": null}, "ground_state": {"method": "r²SCAN+rVV10", "program": "dft", "energy_above_hull_meV_per_atom": 4, "band_gap_eV": 0.8, "band_gap_with_spin_orbit_eV": 0.62, "magnetic_order": "ferromagnetic", "kind_of_order_is_decided_in_this_method": false}, "notes_on_the_results": {"notes": ["Both edges belong to the majority spin.", "HSE06 with spin–orbit coupling isn't set up here for magnets. The change that the coupling makes in r²SCAN+rVV10 would leave a gap of 1.28 eV, but what it does to this partly filled shell there needn't hold in HSE06.", "The remaining notes are on the crystal's structure and ground state.", "The magnetic order is undecided, since the lowest states are too close to rank with confidence.", "The gap depends on the order: in r²SCAN+rVV10 and on the same k-points, another state, with opposed spins and no net moment, has a gap that is 0.06 eV wider.", "A run with spin–orbit coupling can settle in several states, so it was started both afresh and from the saved density of a run without the coupling. The start from the density gives the values with the coupling, since it ended 195 meV per Np atom below the fresh start, which had a gap of 0.14 eV. These starts can't rule out a still lower state. Each run that read the density was on the DFT code, and its time includes a repeat of the run that saved it."]}, "run_times": {"this_property": ["HSE06 single point with band energies, 2 runs (12 atoms, 24 k-points, bands at 4 k-points, spin-polarised): 6.5 to 10 min each on 16 vCPUs.", "PBEsol+U single point, 2 runs (12 atoms, 10 k-points, spin-polarised): 8 s to 1.8 min each on 4 vCPUs (AMD EPYC).", "PBEsol+U search for the lowest filling of the orbitals (12 atoms, 10 k-points, spin-polarised, light settings): 81 s on 4 vCPUs (AMD EPYC).", "Together these used 4.7 vCPU-hours."]}}